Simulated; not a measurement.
{"formula": "C6H2NF5", "space_group": "Cc", "property": "electric field gradients and quadrupole couplings", "method": {"name": "r²SCAN+rVV10", "program": "dft", "known_error": "In our tests on 74 crystals, 83 quadrupole couplings of various elements lay typically 10% from the measured ones, and within 25% four times in five, though small ones can be far off."}, "notes": ["The gradients are for atoms at rest. Vzz is the tensor's principal value of largest size. A coupling is the size of eQVzz/h, for the isotope's tabulated quadrupole moment Q (Stone, IAEA, INDC(NDS)-0833, 2021). A site's number counts its element's sites in the structure's order.", "Our tests had no ²H, and no ¹⁴N in a molecule. Where water or a CH₃, NH₃ or NH₄ group turns, a measured coupling is an average, and can be far smaller.", "The remaining notes are on the crystal's structure and ground state.", "In a crystal of molecules, the gap in r²SCAN+rVV10 was typically 35 to 45% narrower than by G₀W₀ in our tests."], "structure": {"cell": {"a": 7.569, "b": 13.123, "c": 6.172, "beta": 111.25}, "sites": [["C", "4a", 0, 0.0904, 0], ["C", "4a", 0.0629, 0.3024, 0.0029], ["C", "4a", 0.1646, 0.1284, 0.9811], ["C", "4a", 0.1956, 0.2323, 0.9852], ["C", "4a", 0.3673, 0.3419, 0.5228], ["C", "4a", 0.3988, 0.2381, 0.522], ["H", "4a", 0.1888, 0.4298, 0.9404], ["H", "4a", 0.4829, 0.0497, 0.4812], ["N", "4a", 0.0976, 0.4054, 0.0146], ["F", "4a", 0.2078, 0.3765, 0.5425], ["F", "4a", 0.2663, 0.1735, 0.5372], ["F", "4a", 0.294, 0.0639, 0.9588], ["F", "4a", 0.3583, 0.2674, 0.9739], ["F", "4a", 0.4699, 0.4896, 0.994]], "relaxed_in": "r²SCAN+rVV10", "starting_structure": "a measured one from the Crystallography Open Database"}, "values": {"sites": {"C1": {"Vzz_1e21_V_per_m2": 4.66, "asymmetry": 0.16}, "C2": {"Vzz_1e21_V_per_m2": -1.57, "asymmetry": 0.49}, "C3": {"Vzz_1e21_V_per_m2": 4.58, "asymmetry": 0.33}, "C4": {"Vzz_1e21_V_per_m2": 4.56, "asymmetry": 0.21}, "C5": {"Vzz_1e21_V_per_m2": 4.34, "asymmetry": 0.38}, "C6": {"Vzz_1e21_V_per_m2": 4.58, "asymmetry": 0.21}, "H1": {"Vzz_1e21_V_per_m2": 3.69, "asymmetry": 0.17, "isotope": "2H", "quadrupole_coupling_size_MHz": 0.255, "highest_NQR_line_MHz": 0.202}, "H2": {"Vzz_1e21_V_per_m2": 3.76, "asymmetry": 0.17, "isotope": "2H", "quadrupole_coupling_size_MHz": 0.26, "highest_NQR_line_MHz": 0.206}, "N": {"Vzz_1e21_V_per_m2": -9.23, "asymmetry": 0.31, "Vzz_axis": "at 76° to the line to its nearest atom, an H", "isotope": "14N", "quadrupole_coupling_size_MHz": 4.56, "highest_NQR_line_MHz": 3.77}, "F1": {"Vzz_1e21_V_per_m2": 29.1, "asymmetry": 0.11}, "F2": {"Vzz_1e21_V_per_m2": 28.5, "asymmetry": 0.1}, "F3": {"Vzz_1e21_V_per_m2": 29.2, "asymmetry": 0.11}, "F4": {"Vzz_1e21_V_per_m2": 28.6, "asymmetry": 0.1}, "F5": {"Vzz_1e21_V_per_m2": 29.0, "asymmetry": 0.08}}}, "ground_state": {"method": "r²SCAN+rVV10", "program": "dft", "energy_above_hull_meV_per_atom": 315, "magnetic_order": "none"}, "notes_on_the_results": {"notes": ["By Löwdin's projections, N's p orbital along the axis of Vzz holds 1.74 electrons, and the two across it 1.26 each on average. These counts move charge from anions to cations, so they compare only between sites with like neighbours, and to about 0.03 electron. In our tests such counts followed large changes of a gradient, but not always those of about 10%.", "The remaining notes are on the crystal's structure and ground state.", "Its volume ends 5% smaller than in the measured structure from which it began. The calculation leaves out thermal and zero-point expansion."]}, "run_times": {"this_property": ["r²SCAN+rVV10 single point with electric field gradients (28 atoms, 150 k-points): 18 s on 16 vCPUs (AMD EPYC).", "r²SCAN+rVV10 single point (28 atoms, 150 k-points): 22 s on 16 vCPUs (AMD EPYC).", "Together these used 11 vCPU-minutes."]}}